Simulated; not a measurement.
{"formula": "Ba5(PO4)3F", "space_group": "P6_3/m", "property": "Pockels effect", "method": {"name": "the symmetry of the structure as r²SCAN relaxed it, within 0.03 Å", "program": "dft", "known_error": "It is exact for that structure, but the relaxation can lose a weak distortion, and can't find one that the starting structure's symmetry forbids."}, "notes": ["The remaining notes are on the crystal's structure and ground state.", "The gap in r²SCAN is typically 20 to 30% too narrow, by our tests."], "values": {"largest_r_pm_per_V": 0.0, "largest_n3r_pm_per_V": 0.0, "largest_n3r_over_the_permittivity_along_the_field_pm_per_V": 0.0}, "structure": {"cell": {"a": 10.186, "c": 7.757}, "sites": [["Ba", "4f", "1/3", "2/3", 0.0001], ["Ba", "6h", 0.2597, 0.0193, 0.25], ["P", "6h", 0.0339, 0.6317, 0.25], ["O", "6h", 0.1194, 0.5417, 0.25], ["O", "6h", 0.4797, 0.3406, 0.25], ["O", "12i", 0.0812, 0.7339, 0.0881], ["F", "2a", 0, 0, 0.25]], "relaxed_in": "r²SCAN", "starting_structure": "a calculated one from the Materials Project"}, "ground_state": {"method": "r²SCAN", "program": "dft", "energy_above_hull_meV_per_atom": 0, "magnetic_order": "none"}, "notes_on_the_results": {"notes": ["It is zero, since the crystal has an inversion centre.", "The remaining notes are on the crystal's structure and ground state.", "The crystal's relaxation began in space group P6_3 with 42 atoms in the primitive cell, and ended within 0.03 Å of the higher symmetry of space group P6_3/m."]}}